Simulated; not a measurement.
{"formula": "AlCr5Se8", "space_group": "F-43m", "property": "band gap", "method": {"name": "HSE06, without phonons or spin–orbit coupling", "program": "dft", "known_error": "In our tests on 44 magnetic insulators of 3d metals, HSE06 missed the measured gap, mostly an edge of absorption, by 0.7 eV on average, and was usually too wide."}, "notes": ["The least direct gap is taken within one spin.", "HSE06's band edges were sought on its k-mesh, at points where the ground state's bands lie at or near their edges, and where its own levels pointed to a narrower gap. So a place that symmetry doesn't fix is usually taken from those bands, and is only rough.", "HSE06 can open a false gap in a magnetic chalcogenide, pnictide or intermetallic compound of V, Cr, Fe, Co or Ni that is really a metal, or make a real gap far too wide: in one of our tests three times the measured one.", "Coordinates of k are in the reciprocal axes of the conventional cell.", "The remaining notes are on the crystal's structure and ground state.", "r²SCAN can choose the wrong magnetic order, or give one to a crystal that really has none."], "values": {"band_gap_eV": 0.86, "gap_type": "indirect", "valence_top_at": "Γ", "conduction_bottom_at": "X", "least_direct_gap_eV": 1.27, "least_direct_gap_at": "near k = (1, 0.29, 0)"}, "structure": {"cell": {"a": 10.602}, "sites": [["Al", "4a", 0, 0, 0], ["Cr", "4c", 0.25, 0.25, 0.25], ["Cr", "16e", 0.6221, 0.6221, 0.6221], ["Se", "16e", 0.3851, 0.3851, 0.3851], ["Se", "16e", 0.8677, 0.8677, 0.8677]], "relaxed_in": "r²SCAN", "starting_structure": "a calculated one from the Alexandria database"}, "ground_state": {"method": "r²SCAN", "program": "dft", "energy_above_hull_meV_per_atom": 0, "band_gap_eV": 0.46, "magnetic_order": "ferromagnetic"}, "notes_on_the_results": {"notes": ["Both edges belong to the majority spin."]}, "run_times": {"this_property": ["HSE06 single point with band energies (14 atoms, 3×3×3 k-mesh, bands at 6 k-points, spin-polarised): 1.7 min on 16 vCPUs (AMD EPYC).", "PBEsol+U single point, 6 runs (14 atoms, 2×2×2 k-mesh, spin-polarised): 7 to 17 s each on 4 vCPUs (AMD EPYC), summing to 77 s.", "PBEsol+U search for the lowest filling of the orbitals (14 atoms, 2×2×2 k-mesh, spin-polarised, light settings): 78 s on 4 vCPUs (AMD EPYC).", "HSE06 single point with band energies (14 atoms, 3×3×3 k-mesh, bands at 6 k-points, spin-polarised): 3.7 min on 16 vCPUs (AMD EPYC).", "Together these used 97 vCPU-minutes."]}}